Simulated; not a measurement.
{"formula": "Cu(SeO2)2(AsF6)2", "space_group": "C2", "property": "refractive index and optical absorption", "method": {"name": "r²SCAN by independent particles, moved to HSE06's gap, without excitons, local fields, phonons or spin–orbit coupling", "program": "dft", "known_error": "We have no test on magnets, and in our tests on 54 other crystals with direct gaps over 1.2 eV, it missed the refractive index measured below the gap by 3% on average."}, "notes": ["The onsets share the error of HSE06's gap. In our tests on nine magnetic oxides of copper, HSE06's gap was always wider than the measured one, by 1.4 eV on average.", "Coordinates of k are in the reciprocal axes of the conventional cell.", "The remaining notes are on the crystal's structure and ground state.", "r²SCAN binds monovalent Cu in oxides too weakly against divalent Cu and the metal, by about 0.1 eV for each Cu atom in our test against measurement. So it makes Cu₂O unstable against CuO and Cu, though the real one is stable.", "r²SCAN can choose the wrong magnetic order, or give one to a crystal that really has none."], "caution": "Some of these results are doubtful; see the notes after them.", "values": {"refractive_index_at_long_wavelengths": 1.57, "electronic_permittivity": 2.46, "refractive_index_at_589_nm": 1.59, "refractive_index_at_589_nm_by_polarisation": {"along b": 1.55, "at 51° from a": 1.59, "at 13° from c": 1.62}, "birefringence_at_long_wavelengths": 0.061, "birefringence_at_589_nm": 0.071, "abbe_number": 36, "onset_of_direct_absorption_at_1_per_μm_eV": 3.99, "onset_above_band_gap_eV": 0.09, "onset_of_direct_absorption_at_10_per_μm_eV": 5.35, "direct_absorption_at_589_nm_per_μm": 0, "efficiency_of_an_ideal_solar_cell_0.5_μm_thick_by_direct_absorption_percent": 0.0}, "structure": {"cell": {"a": 14.616, "b": 8.917, "c": 11.74, "beta": 127.97}, "sites": [["Cu", "2a", 0, 0, 0], ["Cu", "2b", 0, 0.2528, 0.5], ["As", "4c", 0.0941, 0.3197, 0.8964], ["As", "4c", 0.2127, 0.5635, 0.6121], ["Se", "4c", 0.0718, 0.7973, 0.8194], ["Se", "4c", 0.2336, 0.0409, 0.683], ["O", "4c", 0.0266, 0.8424, 0.9127], ["O", "4c", 0.1049, 0.0972, 0.5394], ["O", "4c", 0.106, 0.944, 0.7745], ["O", "4c", 0.2013, 0.6737, 0.2028], ["F", "4c", 0.0227, 0.1547, 0.9005], ["F", "4c", 0.0273, 0.4239, 0.1673], ["F", "4c", 0.036, 0.2663, 0.7214], ["F", "4c", 0.1188, 0.5924, 0.4262], ["F", "4c", 0.1197, 0.412, 0.5875], ["F", "4c", 0.1304, 0.6817, 0.6334], ["F", "4c", 0.149, 0.3536, 0.0726], ["F", "4c", 0.1622, 0.472, 0.8897], ["F", "4c", 0.1974, 0.0252, 0.2029], ["F", "4c", 0.2009, 0.2088, 0.3653], ["F", "4c", 0.2105, 0.9349, 0.4093], ["F", "4c", 0.2153, 0.209, 0.9623]], "relaxed_in": "r²SCAN", "starting_structure": "a calculated one from the Open Quantum Materials Database"}, "ground_state": {"method": "r²SCAN", "program": "dft", "energy_above_hull_meV_per_atom": 14, "magnetic_order": "ferromagnetic", "kind_of_order_is_decided_in_this_method": false}, "notes_on_the_results": {"notes": ["Every transition is moved up by 2.58 eV, which makes the least direct gap 3.99 eV, as in HSE06. The band gap in HSE06 is 3.89 eV, and without a phonon or the flip of a spin nothing is absorbed between the two.", "The transition across r²SCAN's least direct gap, at the zone-boundary point k = (1, 0, 0), is weak: its Kane energy 2|p|²/m is 0.04 eV, as a mean over polarisations. The first transition at that point whose mean Kane energy is 1 eV or more lies 2.37 eV higher.", "Some polarisation reaches 1 per μm at 3.99 eV, and each has done so by 4.18 eV. But they don't all reach it at once until 5.00 eV.", "Up to 11 eV, the mean ε₂, smoothed by 0.1 eV, has 7 peaks, of which the lowest in energy and the most prominent are 0.97 at 5.4 eV, 2.2 at 6.3 eV, 1.4 at 7.0 eV and 1.6 at 10.1 eV.", "The shift exceeds the gap that it corrects, so the strength of the absorption near the edge is uncertain. Where that absorption is strong, the index is uncertain too, even at long wavelengths. In a magnet one shift for all transitions is crude, and those within an ion's own shell, which colour many such crystals, are missing.", "The remaining notes are on the crystal's structure and ground state.", "The crystal's relaxation began in space group Fdd2 with 42 atoms in the primitive cell, and didn't keep that symmetry.", "The magnetic order is undecided, since the lowest states are too close to rank with confidence.", "Without a U, the gap in r²SCAN of a compound with moments on an open d shell can be several times too narrow."]}, "run_times": {"this_property": ["HSE06 single point with band energies (42 atoms, 18 k-points, bands at 6 k-points, spin-polarised): 2.7 min on 32 vCPUs (Intel Xeon).", "r²SCAN single point with independent-particle optics (42 atoms, 100 k-points, 318 bands, k·p interpolation between the k-points, spin-polarised): 18 min on 16 vCPUs (Intel Xeon).", "r²SCAN single point with independent-particle optics (42 atoms, 100 k-points, 1 k-point for the optics, 54 empty bands, spin-polarised): 23 min on 16 vCPUs (Intel Xeon).", "Together these used 12 vCPU-hours."]}}